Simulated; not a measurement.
{"formula": "HfPd6Bi", "space_group": "P4/mmm", "property": "orbital make-up of the electronic states", "method": {"name": "r²SCAN, with Löwdin's projections of the states", "program": "our DFT code", "known_error": "In our tests on 61 crystals, our DFT code and VASP agreed within 0.05 eV on a centre and 1 point on a share nine times in ten, but another choice of orbitals often changes a share by 10 to 60% of itself, and typically moves a centre by 0.1 eV, or by 0.3 for an early metal's d and 0.7 for a metal's p."}, "notes": ["Our DFT code projects the states on free atoms' orbitals, made orthogonal by Löwdin's method, and our own script averages over energy, so counts and shares are approximate.", "A shell's centre is the mean energy of the middle 80% of its filled states, over all its element's atoms, and its marks are the means around their 10% and 90% points. Its count includes its share of the bonds, so a formally empty shell has one too.", "Energies are from the Fermi level, and states are counted down to −12 eV, or −17 for Hf 5d, Bi 6s and Bi 6p. A shell may have gaps between its marks, so its centre is a mean and needn't be a level. Weight in a distant band can pull a mark far out, and the centre too.", "Densities of states are of both spins, and are converged to about 5%, except beside narrow peaks and in dips. Those at the Fermi level are averaged over about 0.1 eV, so beside a steep edge they take in its tail.", "The rest of the states lies in shells that aren't named, such as most elements' outer s, or in no orbital, as between the atoms. Most metals' empty p shells aren't projected on, so their neighbours' counts and shares take in part of that weight.", "These states are calculated without spin–orbit coupling, which would split Bi 6p and Hf 5d."], "structure": {"cell": {"a": 4.034, "c": 8.121}, "sites": [["Hf", "1a", 0, 0, 0], ["Pd", "1c", 0.5, 0.5, 0], ["Pd", "1d", 0.5, 0.5, 0.5], ["Pd", "4i", 0, 0.5, 0.2368], ["Bi", "1b", 0, 0, 0.5]], "relaxed_in": "r²SCAN", "starting_structure": "a calculated one from the Alexandria database"}, "values": {"filled_shells": {"Hf 5d": {"electrons_per_atom": 2.7, "centre_eV": -3.64, "lower_mark_eV": -5.5, "upper_mark_eV": -1.3}, "Pd 4d": {"electrons_per_atom": 9.3, "centre_eV": -3.3, "lower_mark_eV": -5.1, "upper_mark_eV": -1.6}, "Bi 6s": {"electrons_per_atom": 1.7, "centre_eV": -11.58, "lower_mark_eV": -12.8, "upper_mark_eV": -3.1}, "Bi 6p": {"electrons_per_atom": 3.1, "centre_eV": -4.52, "lower_mark_eV": -6.4, "upper_mark_eV": -0.8}}, "states_at_the_fermi_level_per_eV_per_atom": 0.37, "mean_states_per_eV_per_atom_in_ranges_from_the_fermi_level": {"−1.5 to 0 eV": 0.54, "−0.3 to 0 eV": 0.26, "0 to 0.3 eV": 0.57, "0 to 1.5 eV": 0.47}, "shares_at_the_fermi_level_percent": {"Pd 4d": 41, "Bi 6p": 32, "Hf 5d": 13, "Bi 6s": 1, "the rest": 14}, "states_at_the_fermi_level_per_eV_per_atom_of_its_element": {"Hf 5d": 0.38, "Pd 4d": 0.2, "Bi 6s": 0.021, "Bi 6p": 0.92}}, "ground_state": {"method": "r²SCAN", "program": "our DFT code", "energy_above_hull_meV_per_atom": 12, "magnetic_order": "none"}, "notes_on_the_results": {"notes": ["Within 1.5 eV of the Fermi level the density of states, per eV and atom and averaged over about 0.1 eV, is highest (1.11) at −1.10 eV. Within 1.5 eV of the Fermi level it is lowest (0.20) at −0.50 eV."]}, "run_times": {"this_property": ["Our DFT code, r²SCAN single point with density of states (8 atoms, 405 k-points, 2,048-point k-mesh for the density of states): 52 s on 4 vCPUs (AMD EPYC)."]}}